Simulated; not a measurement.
{"formula": "LaS2", "space_group": "Pnma", "property": "Seebeck coefficient against doping and temperature", "of": {"carriers": "holes"}, "method": {"name": "Boltzmann equation at a constant relaxation time, on r²SCAN's bands with spin–orbit coupling", "program": "The DFT code and BoltzTraP2 26.3.1", "known_error": "In our tests on 18 doped crystals with gaps under 1 eV in r²SCAN, it missed 76 measured coefficients by 24 μV/K in the median, and nine in ten by under 100. Our checks add no k-points between the lines that a note describes, so a value can occasionally be off by several times what they show, above all where many bands cross near an edge, as in a supercell."}, "notes": ["Each mass is that of one parabolic band with as many holes and the same conductivity or Seebeck coefficient. Those are of the holes alone, and count the undoped crystal's own among them.", "While one sign of carrier conducts, the coefficient depends on how the relaxation time changes with energy, and not on its length. The second set of values has scattering in proportion to the density of states, which in doped crystals missed measurements by more, nearly always falling short, and sometimes had the wrong sign.", "The highest power factor is sought among the dopings of 10¹⁷ to 10²¹ per cm³ that give the coefficient the carriers' own sign, and leave the Fermi level within 0.5 eV of the gap.", "Doping only moves the Fermi level in the static crystal's bands, which is crude at 10²¹ per cm³. Phonon drag and polarons are left out, and whether the crystal can be so doped or so heated isn't calculated."], "caution": "Some of these results are doubtful; see the notes after them.", "structure": {"cell": {"a": 8.183, "b": 16.423, "c": 4.165}, "sites": [["La", "8d", 0.13, 0.1117, 0.216], ["S", "4c", 0.0995, 0.25, 0.6592], ["S", "4c", 0.3939, 0.25, 0.143], ["S", "8d", 0.1255, 0.5672, 0.2378]], "relaxed_in": "r²SCAN", "starting_structure": "a measured one from the Crystallography Open Database"}, "values": {"net_doping_per_cm3": [1e+18, 1e+19, 1e+20, 1e+21], "seebeck_coefficient_microvolt_per_K": {"300 K": [592, 394, 199, 46], "600 K": [662, 464, 267, 81], "900 K": [461, 496, 302, 107]}, "seebeck_coefficient_with_scattering_by_density_of_states_microvolt_per_K": {"300 K": [580, 383, 190, 36], "600 K": [644, 449, 252, 64], "900 K": [-144, 457, 284, 90]}, "seebeck_coefficient_by_axis_microvolt_per_K": {"a": {"300 K": [591, 393, 198, 44], "600 K": [661, 463, 266, 74], "900 K": [525, 492, 296, 95]}, "b": {"300 K": [556, 358, 164, 41], "600 K": [626, 433, 239, 89], "900 K": [-355, 446, 299, 145]}, "c": {"300 K": [596, 398, 202, 49], "600 K": [665, 467, 270, 92], "900 K": [475, 505, 311, 123]}}, "conductivity_over_relaxation_time_1e18_per_ohm_m_s": {"300 K": [0.035, 0.35, 3.4, 33], "600 K": [0.033, 0.33, 3.3, 31], "900 K": [0.042, 0.32, 3.1, 29]}, "conductivity_over_relaxation_time_by_axis_1e18_per_ohm_m_s": {"a": {"300 K": [0.064, 0.64, 6.2, 61], "600 K": [0.061, 0.61, 6.0, 56], "900 K": [0.072, 0.57, 5.7, 50]}, "b": {"300 K": [0.0024, 0.024, 0.21, 1.2], "600 K": [0.0017, 0.017, 0.16, 1.2], "900 K": [0.0064, 0.016, 0.15, 1.3]}, "c": {"300 K": [0.038, 0.38, 3.7, 36], "600 K": [0.036, 0.36, 3.6, 35], "900 K": [0.047, 0.36, 3.6, 35]}}, "undoped_seebeck_coefficient_microvolt_per_K": {"600 K": -202, "900 K": -138}, "undoped_seebeck_coefficient_with_scattering_by_density_of_states_microvolt_per_K": {"600 K": -725, "900 K": -491}, "undoped_seebeck_coefficient_by_axis_microvolt_per_K": {"a": {"600 K": -4, "900 K": 0}, "b": {"600 K": -801, "900 K": -573}, "c": {"600 K": -196, "900 K": -124}}, "undoped_conductivity_over_relaxation_time_1e18_per_ohm_m_s": {"600 K": 0.00099, "900 K": 0.032}, "undoped_conductivity_over_relaxation_time_by_axis_1e18_per_ohm_m_s": {"a": {"600 K": 0.0014, "900 K": 0.045}, "b": {"600 K": 0.00048, "900 K": 0.016}, "c": {"600 K": 0.0011, "900 K": 0.036}}, "undoped_carriers_of_each_sign_per_cm3": {"600 K": 1e+16, "900 K": 3.5e+17}, "fermi_level_below_the_valence_band_top_eV": {"300 K": [-0.12, -0.06, 0.01, 0.17], "600 K": [-0.29, -0.17, -0.04, 0.17], "900 K": [-0.46, -0.29, -0.1, 0.15]}, "conductivity_mass_in_electron_masses": {"300 K": [0.81, 0.81, 0.83, 0.86], "600 K": [0.86, 0.86, 0.86, 0.91], "900 K": [0.9, 0.9, 0.9, 0.98]}, "seebeck_mass_in_electron_masses": {"300 K": [2.1, 2.1, 2.0, 1.5], "600 K": [1.8, 1.8, 1.8, 1.4], "900 K": [1.6, 1.6, 1.6, 1.3]}, "highest_power_factor_over_relaxation_time_1e10_W_per_m_K2_s": {"300 K": 14, "600 K": 30, "900 K": 41}, "doping_at_that_power_factor_per_cm3": {"300 K": 2e+20, "600 K": 3e+20, "900 K": 4e+20}, "seebeck_coefficient_at_that_power_factor_microvolt_per_K": {"300 K": 162, "600 K": 165, "900 K": 174}, "gap_of_these_bands_eV": 0.92}, "ground_state": {"method": "r²SCAN", "program": "dft", "energy_above_hull_meV_per_atom": 0, "magnetic_order": "none"}, "notes_on_the_results": {"notes": ["The undoped crystal's own electrons and holes change the coefficient by 10 μV/K or more up to 10¹⁸ per cm³ at 900 K, and the second set's often at heavier doping and lower temperature too. Those values hang on the gap, and on giving electrons and holes the same relaxation time. r²SCAN usually makes a gap too narrow. HSE06 gives these bands a gap of 1.30 eV.", "The bands have a gap of 0.92 eV, against a gap of 0.92 eV without spin–orbit coupling. r²SCAN puts empty f bands too low and filled ones too high, so these results would be unreliable if the narrow f bands of La lay near a band edge, which this calculation doesn't tell.", "The sums count the calculated bands' states within 1.2 eV of the band edges, with BoltzTraP2's limit on the Fermi function's argument (fd._FD_XMAX) set to 60. For the second set, our script finds the mean squared velocity at each energy in bins of 0.005 meV, on up to eight randomly shifted k-meshes.", "BoltzTraP2 interpolated the bands from 663 k-points that symmetry leaves distinct, and misses further points near the edges by about 3 meV. The crystal's lattice planes lie up to 16.4 Å apart, so each k-point near a band edge was put on a line of 16 across the zone, at right angles to those planes. As a check, the sums were repeated with lines of half as many, and with a Fourier series that is smoother from one line to the next, each time with other random shifts. That changes the given tables of Seebeck coefficients and conductivities by 4% or less, with a coefficient's size taken as at least 86 μV/K and at most 500.", "The undoped values hang on the gap, and the coefficient above all on the assumption that electrons and holes have the same relaxation time. At 600 K they hold only for a perfect crystal, since a real one's defects can outnumber so few carriers. At 300 K so few carriers cross the gap that they aren't given.", "The values without an axis are for grains of all orientations side by side. It can conduct under 5% as well along b as it does at best, so the coefficient there is of little use, and a few carriers of the other sign can set it.", "The remaining notes are on the crystal's structure and ground state.", "At its size, the gap in r²SCAN is typically 20 to 40% too narrow, by our tests, and can be under half the real one."]}, "run_times": {"this_property": ["r²SCAN+SOC single point with band energies, 4 runs (24 atoms, 36 k-points): from 56 s (bands at 55 k-points) to 5.2 min (bands at 127 k-points) on 16 vCPUs, summing to 8.9 min.", "r²SCAN+SOC single point with band energies, 2 runs (24 atoms, 36 k-points, bands at 196 k-points): 11 to 13 min each on 16 vCPUs (Intel Xeon).", "BoltzTraP2, band interpolation and Boltzmann transport, 3 runs (24 atoms, 9 bands): from 15 s (395 irreducible k-points) to 17 s (663 irreducible k-points) on 4 vCPUs (AMD EPYC), summing to 48 s.", "Together these used 8.9 vCPU-hours."]}}